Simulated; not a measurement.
{"film": "amorphous In–Ga–Zn oxide (In:Ga:Zn = 4:2:3)", "defect": "one added H", "series": "Added H atoms in amorphous In–Ga–Zn oxide (In:Ga:Zn = 4:2:3), from site to site", "method": "Plane-wave PAW DFT in our DFT code, at the one k-point (¼, ¼, ¼) and at the film's own fixed lattice. r²SCAN found the structures, with the middle of a smooth cutoff at 330 eV in the searches and then at 540 eV. HSE06, DD-PBE0 and HISS are single points at those structures, at 510 eV. DD-PBE0 has 1/ε∞ = 0.267 of exact exchange, by the film's calculated ε∞, and HISS is a double range-separated hybrid. An even number of electrons was relaxed without spin, and then tested for a lower magnetic state in r²SCAN, but in the hybrids only at saddles with a narrow gap. \"HSE06, relaxed\" is no single point, but has each structure converged again in HSE06. At each charge DFT relaxed starting structures about the site, and for a full shell that stayed there a learned potential proposed more. The lowest form at the site was taken, which needn't be the lowest in the cell. Where hops were searched, it then settled, step by step, into any lower minimum that it reaches with its electrons kept, either over less than 0.2 eV or, if that minimum is no hop away, by a way no higher than its lowest hop. Values are for the settled form unless they say otherwise. H was searched throughout one sphere, of radius 3.5 Å about an O, so its forms lie at different places. At +1 it's a hydroxyl. At −1 it was searched as H⁻ on metal, and separately as a hydroxyl beside two electrons that metals trap within 4.2 Å of the H, and a level takes the lower of those in each method unless it says otherwise. That second search mostly began by drawing two metals together as the O between them made way. It had no learned potential, hops or settling, so how fast its form arises is unknown, and charge 0 wasn't started from it. A hop moves an O or H by over 1.5 Å to another site, or changes what an H is bonded to. It keeps any trapped electrons at every minimum and saddle on its way, and in r²SCAN has a barrier back of at least 0.15 eV. Its barrier is r²SCAN's highest saddle over the start, with no zero-point energy or correction for images. Where it has several, those within 0.1 eV of that one were tested too, and some lower ones, as where its prefactor is large. Its rate adds the waiting time over any of them that lengthens the wait by a quarter or more in some method. An untested one may still be the slowest. A rate is along that one way, and counts no time in any minimum but the start. A hop's end may fall further. A single hop may be undone, so these aren't the activation energies of diffusion. Climbing-image nudged elastic bands (NEBs) ran towards the likeliest neighbouring minima. A saddle was sought at each hump, and any that converged was relaxed down both sides, until saddles, or NEBs with no hump, joined the two ends, or a few rounds had run. The lowest hops found are given, with each sort of end in turn. Rates are from harmonic transition-state theory with quantum modes and no thermal expansion, times Skodje and Truhlar's tunnelling factor for a parabolic barrier. A prefactor is one saddle's rate divided by exp(−barrier/kT), so it includes the zero-point energy, which the barrier leaves out. Every method's rate has r²SCAN's prefactor, in which any other mode within 15 cm⁻¹ of zero counts as 15. The modes are the whole cell's, at the lower cutoff. Structures and charges are r²SCAN's. In, Ga and Zn count as bonded to O within 2.65, 2.35 and 2.5 Å, and to H within 2.45, 2.2 and 2.25. A bond to O is broken or made if it passes that by 0.15 Å on both sides. Coordinates are in Å from the O, the vacant site, the H or the middle of two H.", "film's_making": "The film is modelled by 6 cubic, periodic and stoichiometric cells of 168 atoms, with no surface and no hydrogen of their own. A learned potential cooled each from a melt, at 10 K/ps from 1,900 to 700 K, at no pressure. 2 more of this film's cells were dropped for beginning to crystallise. r²SCAN relaxed the cells to zero pressure, though a cube keeps a shear stress of about 1 GPa, and aged them: it put a vacancy (neutral, and +2) or a proton at each O, or a hydride beside each metal atom, relaxed, undid that and relaxed again, and kept any form that was over 0.04 eV lower with no O–O or metal–metal bond. A wider search can still find lower ones. A sputtered or ALD film isn't made so, and its structure may differ.", "known_errors": "At 34 sites r²SCAN's search was repeated with twice the effort and another seed. Of their 50 lowest barriers, 37 stayed within 0.05 eV. The rest moved by a median of 24%, and three several-fold, mostly as the defect began in another form. At the full cutoff and with opposite finite differences, 12 hops' r²SCAN prefactors moved by 0.08 of a decade (root mean square; 20%), but the harmonic approximation itself wasn't tested. Converged again in cells eight times as large, in r²SCAN at the lower cutoff, 61 barriers moved by 0.10 eV (root mean square; 12% of their mean), and most where the defect rearranges the film widely. Nine more had saddles whose filled level lay over r²SCAN's conduction edge or within 0.3 eV of it, and at least four of those ionised. Even with their electrons kept at the defect, the nine fell by 25% on average (17% in HSE06 at those structures), and two by over 75%. At the same structures, 31 r²SCAN barriers differed in VASP by 0.05 eV (root mean square; 6%). Against the RPA at the same structures, 36 barriers of defects with H were on average 12% lower in r²SCAN, and 7 to 8% in HSE06 and DD-PBE0, while HISS's scattered by 12%. For 24 of bare vacancies, the root mean square difference was 5% in HSE06 and DD-PBE0, 10% in r²SCAN and 14% in HISS. ", "lab_check": "We found no measurement of single hops in a film, or of H⁻'s, so only H⁺'s long-range diffusion was tested. For H⁺ in crystalline In₂O₃, HSE06's diffusivity at 450 °C was 6 times the measured one, within our bar of 30 times, but its activation energy was 44% (0.21 eV) too high, which misses our bar of 25%. In amorphous InGaZnO₄, HSE06's diffusivity (a geometric mean of eight cells) was off from four measured ones by a factor of 12 (from the logarithms' root mean square), within the bar of 30, being about 12 times too low at 100 °C and 19 times too high at 400. Its activation energy was 54% (0.44 eV) over the slope through those four, which misses the bar of 25%, and the other methods' were 46 to 68% over. The search was widened after the first comparison, in which HSE06 had a factor of 14 and 61%. The four are from one study, by way of a later paper's figure, of films rich in H whose ratio we took to be 1:1:1, and don't lie on one line: deuterium's slope up to 200 °C is 0.89 eV, and H's from 300 °C is 1.29. In crystalline ZnO, where we set no bar as measured slopes disagree, HSE06's diffusivity at 300 °C was about 85 times two measured ones, which traps may lower. Models of films' anneals and transistors' drift that were built on like calculations have missed their tests against measurements.", "cell": {"atoms": "In32 Ga16 Zn24 O96", "side_Å": 13.0, "film's_density_g/cm³": 6.04}, "site": "cell 3, site 76, an O that was chosen at random, apart from its cell's others", "charges": [{"charge": "+1", "start": {"hydrogen_is": "a hydroxyl", "hydrogen": [{"nearest_O_Å": 1.005, "next_O_Å": 1.69, "between_those_O_Å": 2.68, "nearest_O's_metals": "Zn at 1.97 Å (4 O), In at 2.15 Å (5 O), Zn at 2.24 Å (4 O)", "Bader_charge_e": 0.62}]}, "search": "34 relaxations at neighbouring places, 35 NEBs and 46 saddles", "hops": [{"hop": "the proton moves to another O", "saddles_on_the_way": 2, "H_moves_Å": [1.51], "film's_change": {"furthest_move": "O by 0.63 Å", "move_over_0.5_Å": "2 O and 1 Zn", "bonds_broken": "1 Zn–O"}, "saddle": {"its_unstable_mode_moves_most": "H", "hydrogen": [{"nearest_O_Å": 1.079, "next_O_Å": 1.46, "between_those_O_Å": 2.49, "nearest_O's_metals": "In at 2.06 Å (4 O), Zn at 2.12 Å (4 O), In at 2.15 Å (6 O)", "Bader_charge_e": 0.63}], "atoms_within_3.5_Å_of_the_moving_H_xyz": "H 0.00 0.00 0.00; O -0.24 -0.51 0.92; O -0.22 0.62 -1.30; Zn -2.12 -0.60 -0.06; Ga -1.04 2.14 -0.79; Zn 1.61 0.71 -1.84; O 2.32 1.25 -0.04; In -0.14 0.55 2.68; O -2.45 1.27 0.14; O 1.06 -2.44 -0.79; In 0.79 -2.35 1.37; O 0.00 3.21 0.29; O -2.07 -2.19 -1.24; O 2.13 -1.03 2.48; Ga -0.54 -3.23 -1.19", "imaginary_wavenumber_cm⁻¹": 146}, "end": {"hydrogen_is": "a hydroxyl", "hydrogen": [{"nearest_O_Å": 0.992, "next_O_Å": 1.78, "between_those_O_Å": 2.74, "nearest_O's_metals": "Ga at 1.85 Å (4 O), Zn at 1.99 Å (4 O)", "Bader_charge_e": 0.61}]}, "end_over_the_start_eV": {"r²SCAN": 0.18, "HSE06": 0.18, "DD-PBE0": 0.18, "HISS": 0.17, "HSE06, relaxed": 0.19}, "barrier_eV": {"r²SCAN": 0.55, "HSE06": 0.59, "DD-PBE0": 0.6, "HISS": 0.65, "HSE06, relaxed": 0.6}, "barrier's_range_across_methods": {"eV": 0.1, "percent_of_their_mean": 17}, "zero-point_change_eV": -0.08, "rates": {"100 °C": {"prefactor_THz": 22.0, "log10_of_the_rate_per_second": {"r²SCAN": 5.9, "HSE06": 5.4, "DD-PBE0": 5.3, "HISS": 4.5, "HSE06, relaxed": 5.2}, "range_in_decades": 1.4, "H's_rate_over_D's": 1.8}, "250 °C": {"prefactor_THz": 12.0, "log10_of_the_rate_per_second": {"r²SCAN": 7.8, "HSE06": 7.4, "DD-PBE0": 7.3, "HISS": 6.8, "HSE06, relaxed": 7.3}, "range_in_decades": 1.0, "H's_rate_over_D's": 1.5}, "400 °C": {"prefactor_THz": 8.8, "log10_of_the_rate_per_second": {"r²SCAN": 8.8, "HSE06": 8.5, "DD-PBE0": 8.5, "HISS": 8.1, "HSE06, relaxed": 8.4}, "range_in_decades": 0.8, "H's_rate_over_D's": 1.4}}}, {"hop": "the proton moves to another O", "saddles_on_the_way": 2, "at_the_highest": "H turns on its O", "H_moves_Å": [3.26], "film's_change": {"furthest_move": "Zn by 1.17 Å", "move_over_0.5_Å": "1 Zn and 1 O", "bonds_broken": "1 Zn–O", "bonds_made": "2 In–O and 3 Zn–O"}, "saddle": {"its_unstable_mode_moves_most": "H", "hydrogen": [{"nearest_O_Å": 0.965, "next_O_Å": 2.25, "between_those_O_Å": 2.95, "nearest_O's_metals": "In at 2.01 Å (4 O), In at 2.09 Å (6 O)", "Bader_charge_e": 0.61}], "atoms_within_3.5_Å_of_the_moving_H_xyz": "H 0.00 0.00 0.00; O 0.48 -0.29 0.78; O -1.71 1.46 -0.11; O 0.27 1.16 -2.19; Zn -2.42 -0.33 -0.66; In 0.41 0.82 2.46; Ga -0.44 2.40 -1.09; In 1.44 -2.13 1.04; O 1.61 -2.13 -1.13; O -2.46 -1.25 1.04; O -1.58 -2.00 -1.61; Zn 2.19 0.95 -2.14; O 2.95 1.42 -0.36; Ga 0.02 -2.93 -1.53; O 0.66 3.39 0.00", "imaginary_wavenumber_cm⁻¹": 290}, "end": {"hydrogen_is": "a hydroxyl", "hydrogen": [{"nearest_O_Å": 1.015, "next_O_Å": 1.56, "between_those_O_Å": 2.56, "nearest_O's_metals": "In at 2.02 Å (4 O), In at 2.10 Å (6 O)", "Bader_charge_e": 0.64}]}, "end_over_the_start_eV": {"r²SCAN": 0.24, "HSE06": 0.28, "DD-PBE0": 0.29, "HISS": 0.34}, "barrier_eV": {"r²SCAN": 0.63, "HSE06": 0.67, "DD-PBE0": 0.67, "HISS": 0.69, "HSE06, relaxed": 0.68}, "barrier's_range_across_methods": {"eV": 0.06, "percent_of_their_mean": 9}, "zero-point_change_eV": -0.05, "rates": {"100 °C": {"prefactor_THz": 71.0, "log10_of_the_rate_per_second": {"r²SCAN": 5.4, "HSE06": 4.8, "DD-PBE0": 4.8, "HISS": 4.6, "HSE06, relaxed": 4.7}, "range_in_decades": 0.8, "H's_rate_over_D's": 1.3}, "250 °C": {"prefactor_THz": 67.0, "log10_of_the_rate_per_second": {"r²SCAN": 7.8, "HSE06": 7.3, "DD-PBE0": 7.3, "HISS": 7.2, "HSE06, relaxed": 7.3}, "range_in_decades": 0.6, "H's_rate_over_D's": 1.2}, "400 °C": {"prefactor_THz": 68.0, "log10_of_the_rate_per_second": {"r²SCAN": 9.1, "HSE06": 8.8, "DD-PBE0": 8.8, "HISS": 8.7, "HSE06, relaxed": 8.7}, "range_in_decades": 0.5, "H's_rate_over_D's": 1.2}}, "notes": ["At the end, relaxing in HSE06 led to another structure, with a move of 1.3 Å, so that has no value."]}, {"hop": "the proton moves to another O", "saddles_on_the_way": 2, "H_moves_Å": [3.87], "film's_change": {"furthest_move": "Zn by 0.74 Å", "move_over_0.5_Å": "2 Zn and 1 O", "bonds_broken": "1 Zn–O", "bonds_made": "2 Zn–O"}, "saddle": {"its_unstable_mode_moves_most": "H", "hydrogen": [{"nearest_O_Å": 0.964, "next_O_Å": 2.15, "between_those_O_Å": 2.89, "nearest_O's_metals": "In at 2.01 Å (4 O), In at 2.09 Å (6 O)", "Bader_charge_e": 0.61}], "atoms_within_3.5_Å_of_the_moving_H_xyz": "H 0.00 0.00 0.00; O 0.54 -0.31 0.74; O -1.55 1.48 -0.14; Zn -2.24 -0.25 -0.79; In 0.51 0.80 2.41; O 0.31 1.18 -2.33; Ga -0.35 2.41 -1.19; In 1.55 -2.12 1.00; O -1.33 -1.95 -1.59; O -2.45 -1.17 0.89; O 1.80 -2.13 -1.16; Zn 2.22 0.94 -2.24; O 2.92 1.47 -0.45; Ga 0.23 -2.93 -1.59", "imaginary_wavenumber_cm⁻¹": 251}, "end": {"hydrogen_is": "a hydroxyl", "hydrogen": [{"nearest_O_Å": 0.995, "next_O_Å": 1.67, "between_those_O_Å": 2.61, "nearest_O's_metals": "Ga at 1.86 Å (4 O), In at 2.14 Å (6 O)", "Bader_charge_e": 0.63}]}, "end_over_the_start_eV": {"r²SCAN": -0.16, "HSE06": -0.15, "DD-PBE0": -0.14, "HISS": -0.06, "HSE06, relaxed": -0.14}, "barrier_eV": {"r²SCAN": 0.71, "HSE06": 0.69, "DD-PBE0": 0.68, "HISS": 0.67, "HSE06, relaxed": 0.69}, "barrier's_range_across_methods": {"eV": 0.03, "percent_of_their_mean": 5}, "zero-point_change_eV": -0.05, "rates": {"100 °C": {"prefactor_THz": 180.0, "log10_of_the_rate_per_second": {"r²SCAN": 4.7, "HSE06": 5.0, "DD-PBE0": 5.1, "HISS": 5.2, "HSE06, relaxed": 4.9}, "range_in_decades": 0.5, "H's_rate_over_D's": 1.2}, "250 °C": {"prefactor_THz": 170.0, "log10_of_the_rate_per_second": {"r²SCAN": 7.4, "HSE06": 7.6, "DD-PBE0": 7.7, "HISS": 7.8, "HSE06, relaxed": 7.6}, "range_in_decades": 0.3, "H's_rate_over_D's": 1.2}, "400 °C": {"prefactor_THz": 180.0, "log10_of_the_rate_per_second": {"r²SCAN": 9.0, "HSE06": 9.1, "DD-PBE0": 9.2, "HISS": 9.2, "HSE06, relaxed": 9.1}, "range_in_decades": 0.3, "H's_rate_over_D's": 1.1}}}], "notes": ["It also shifts to and from a neighbouring place, over less than 0.2 eV and with too low a barrier back to count as a hop."]}, {"charge": "−1", "start": {"hydrogen_is": "H on metal", "hydrogen": [{"nearest_O_Å": 2.384, "its_metals": "In at 1.77 Å (5 O), In at 2.18 Å (4 O)", "Bader_charge_e": -0.43}]}, "search": "76 relaxations at neighbouring places, 24 NEBs and 25 saddles", "ionising": "It can give electrons to the conduction band, as it becomes a hydroxyl. In r²SCAN the lowest such way found has its top 0.67 eV over the start. That is only an upper bound, and has no rate, since the band lies well over its true edge at this k-point.", "hops": [{"hop": "from H on metal to a hydroxyl", "saddles_on_the_way": 1, "H_moves_Å": [2.37], "film's_change": {"furthest_move": "In by 1.03 Å", "move_over_0.5_Å": "1 In and 3 O", "bonds_broken": "3 In–O", "bonds_made": "1 In–O and 1 Ga–O"}, "saddle": {"its_unstable_mode_moves_most": "H", "hydrogen": [{"nearest_O_Å": 1.417, "next_O_Å": 2.53, "between_those_O_Å": 2.99, "nearest_O's_metals": "In at 2.13 Å (5 O), In at 2.16 Å (5 O), In at 2.16 Å (4 O)", "its_metals": "In at 1.80 Å (3 O), In at 2.26 Å (4 O)", "Bader_charge_e": 0.0}], "atoms_within_3.5_Å_of_the_moving_H_xyz": "H 0.00 0.00 0.00; O -1.23 -0.67 -0.22; In 1.52 0.89 0.40; In -0.80 0.32 -2.09; In -0.18 -2.41 0.44; O -1.08 2.06 1.00; O 1.16 -1.37 1.92; In -2.39 0.35 1.28; O 0.81 1.61 -2.35; O 1.50 -1.27 -2.32; O 3.25 -0.46 0.49; Zn 2.68 -1.78 -0.91; O -1.36 0.07 3.11; O -2.33 1.66 -1.89; O 1.66 2.19 2.10", "imaginary_wavenumber_cm⁻¹": 692}, "end": {"hydrogen_is": "a hydroxyl", "hydrogen": [{"nearest_O_Å": 0.984, "next_O_Å": 1.78, "between_those_O_Å": 2.74, "nearest_O's_metals": "In at 2.11 Å (5 O), In at 2.20 Å (4 O)", "Bader_charge_e": 0.58}], "trapped_electrons": {"of_the_highest_filled_level": "In with 4 O has 25% (and gains 0.79 e), In with 4 O has 6% (and gains 0.16 e)", "closest_of_those_metals": "In–In at 3.02 Å, against 3.32 in the perfect film"}}, "end_over_the_start_eV": {"r²SCAN": 0.0, "HSE06": -0.17, "DD-PBE0": -0.15, "HISS": -0.05, "HSE06, relaxed": -0.21}, "barrier_eV": {"r²SCAN": 0.62, "HSE06": 0.58, "DD-PBE0": 0.59, "HISS": 0.65, "HSE06, relaxed": 0.57}, "barrier's_range_across_methods": {"eV": 0.08, "percent_of_their_mean": 13}, "zero-point_change_eV": -0.05, "rates": {"100 °C": {"prefactor_THz": 20.0, "log10_of_the_rate_per_second": {"HSE06": 5.5, "DD-PBE0": 5.3, "HISS": 4.6, "HSE06, relaxed": 5.6}, "range_in_decades": 1.0, "H's_rate_over_D's": 2.1}, "250 °C": {"prefactor_THz": 13.0, "log10_of_the_rate_per_second": {"HSE06": 7.5, "DD-PBE0": 7.4, "HISS": 6.9, "HSE06, relaxed": 7.6}, "range_in_decades": 0.7, "H's_rate_over_D's": 1.7}, "400 °C": {"prefactor_THz": 11.0, "log10_of_the_rate_per_second": {"HSE06": 8.7, "DD-PBE0": 8.6, "HISS": 8.2, "HSE06, relaxed": 8.8}, "range_in_decades": 0.6, "H's_rate_over_D's": 1.5}}, "notes": ["At the saddle, in r²SCAN, the highest filled level lies over the conduction edge or within 0.3 eV of it, so in a larger cell the band may take its electrons.", "At the end, in r²SCAN, the highest filled level lies over the conduction edge or within 0.3 eV of it, so in a larger cell the band may take its electrons."]}, {"hop": "H moves among the metals", "saddles_on_the_way": 1, "H_moves_Å": [3.13], "film's_change": {"furthest_move": "O by 1.24 Å", "move_over_0.5_Å": "5 O", "bonds_broken": "1 In–O", "bonds_made": "2 In–O, 2 Ga–O and 1 Zn–O"}, "saddle": {"its_unstable_mode_moves_most": "H", "hydrogen": [{"nearest_O_Å": 2.344, "its_metals": "In at 2.09 Å (4 O), In at 2.21 Å (4 O), In at 2.23 Å (7 O)", "Bader_charge_e": -0.5}], "atoms_within_3.5_Å_of_the_moving_H_xyz": "H 0.00 0.00 0.00; In 1.25 -0.19 -1.67; In -2.18 0.18 -0.30; In -0.17 0.70 2.11; O -1.29 1.86 0.59; O 0.78 -2.08 -1.00; Zn 1.45 -1.97 0.78; O -2.12 -0.57 1.69; O 1.77 -0.55 2.10; O 2.81 0.60 -0.40; O -2.13 -0.95 -1.95; O 1.20 2.48 1.39; O 0.21 0.80 -3.12; Ga -0.20 3.29 0.31; In -1.12 -2.75 -1.73", "imaginary_wavenumber_cm⁻¹": 102}, "end": {"hydrogen_is": "H on metal", "hydrogen": [{"nearest_O_Å": 2.19, "its_metals": "Zn at 1.74 Å (4 O), In at 1.84 Å (4 O)", "Bader_charge_e": -0.42}]}, "end_over_the_start_eV": {"r²SCAN": 0.44, "HSE06": 0.46, "DD-PBE0": 0.47, "HISS": 0.53, "HSE06, relaxed": 0.46}, "barrier_eV": {"r²SCAN": 0.81, "HSE06": 0.78, "DD-PBE0": 0.78, "HISS": 0.74, "HSE06, relaxed": 0.77}, "barrier's_range_across_methods": {"eV": 0.07, "percent_of_their_mean": 9}, "zero-point_change_eV": -0.04, "rates": {"100 °C": {"prefactor_THz": 160.0, "log10_of_the_rate_per_second": {"r²SCAN": 3.2, "HSE06": 3.6, "DD-PBE0": 3.7, "HISS": 4.2, "HSE06, relaxed": 3.8}, "range_in_decades": 1.0, "H's_rate_over_D's": 1.5}, "250 °C": {"prefactor_THz": 140.0, "log10_of_the_rate_per_second": {"r²SCAN": 6.3, "HSE06": 6.6, "DD-PBE0": 6.7, "HISS": 7.0, "HSE06, relaxed": 6.7}, "range_in_decades": 0.7, "H's_rate_over_D's": 1.3}, "400 °C": {"prefactor_THz": 130.0, "log10_of_the_rate_per_second": {"r²SCAN": 8.0, "HSE06": 8.2, "DD-PBE0": 8.3, "HISS": 8.5, "HSE06, relaxed": 8.3}, "range_in_decades": 0.5, "H's_rate_over_D's": 1.2}}}]}], "note_on_the_runs": "A run of rough relaxations has up to four, with the time of all and the steps of the longest.", "run_times": ["rough r²SCAN relaxations of a search, in our DFT code, 31 runs (169 atoms): 132 to 611 s each on 8 vCPUs (AMD EPYC).", "rough r²SCAN bands, with their saddles and descents, in our DFT code, 59 runs (169 atoms): 122 to 2,417 s each on 8 vCPUs (AMD EPYC, Intel Xeon).", "r²SCAN saddle search and single point, in our DFT code, 6 runs (169 atoms): 263 to 371 s each on 8 vCPUs (AMD EPYC).", "single points in HSE06, DD-PBE0, HISS, with the search for lower states, in our DFT code, 10 runs (169 atoms): 37 to 97 s each on one H200.", "HSE06 saddle search and single point, in our DFT code, 5 runs (169 atoms): 29 to 35 s each on one H200.", "r²SCAN relaxation and single point, in our DFT code, 5 runs (169 atoms): 217 to 250 s each on 8 vCPUs (AMD EPYC).", "HSE06 relaxation and single point, in our DFT code, 5 runs (169 atoms): 22 to 38 s each on one H200.", "the whole cell's rough r²SCAN force constants, by finite differences, in our DFT code, 7 runs (169 atoms): 175 to 197 s each on one H200."]}